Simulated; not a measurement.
{"formula": "Ta3VO8", "space_group": "Cm", "property": "surface energy and work function", "of": {"face": "(2 0 -1)", "terminations": ["TaO, with O at 0.73 Å beneath it as cut", "V, with O at 0.08 Å beneath it as cut"]}, "method": {"name": "r²SCAN on a slab", "program": "dft", "known_error": "In our r²SCAN tests on four faces of Fe and Ni, work functions were 0.25 to 1.0 eV too low, and Fe's mean surface energy matched measurement; other magnets' are untested."}, "notes": ["The slab was started in the crystal's magnetic order, and no other was tried at the face.", "The surface stress is rough: in our test on one face of a metal, it went from 0.8 to 1.9 N/m with the mesh and the thickness.", "The moments are sizes, for each element's outermost atoms, however deep those lie. Each is within a sphere whose radius is about 0.4 of its atom's shortest bond, so a change in that bond at the face changes the value by that alone.", "The cut breaks 6.5 Ta–O (2.02 to 2.13 Å) and 6.5 V–O (2.03 to 2.24 Å) bonds per nm², for the two new faces together.", "The slab's two sides differ, so its energy and stress are their means, and any pair of numbers is in the order of the terminations.", "The slab's atoms weren't shaken in DFT, so any distortion that orders the orbitals at the face may have been missed. In our tests with a U on six faces whose ions have a choice of orbitals, shaking lowered two surface energies, by 12 and 23%.", "The slab is bare and stoichiometric. A learned potential (PET-OMat) chose its cut and starting positions, from which r²SCAN relaxed it, with its middle held. A reconstruction may have been missed, and no other thickness was tried.", "The values leave out spin–orbit coupling.", "The remaining notes are on the crystal's structure and ground state.", "Without a U, r²SCAN can turn an insulating oxide or halide with moments into a metal.", "r²SCAN can give a metal moments that are too large, or that the real one lacks, and can choose the wrong order."], "caution": "Some of these results are doubtful; see the notes after them.", "values": {"mean_surface_energy_J_per_m2": 1.05, "work_function_eV": [4.01, 3.49], "mean_tensile_surface_stress_averaged_over_directions_N_per_m": 0.6, "outer_atoms_move_out_from_slab_middle_A": [{"Ta": -0.21, "O": -0.07}, {"V": -0.25}], "moment_within_spheres_of_topmost_atoms_μB": [{"V": 1.8}, {"V": 1.74}], "their_moment_within_spheres_in_the_crystal_μB": [{"V": 1.86}, {"V": 1.86}]}, "structure": {"cell": {"a": 12.297, "b": 4.014, "c": 6.646, "beta": 106.86}, "sites": [["Ta", "2a", 0, 0, 0], ["Ta", "2a", 0.1093, 0, 0.5957], ["Ta", "2a", 0.3206, 0, 0.0241], ["V", "2a", 0.4201, 0, 0.611], ["O", "2a", 0.0669, 0, 0.2932], ["O", "2a", 0.1514, 0, 0.9377], ["O", "2a", 0.2681, 0, 0.675], ["O", "2a", 0.3587, 0, 0.3055], ["O", "2a", 0.484, 0, 0.9621], ["O", "2a", 0.5902, 0, 0.6019], ["O", "2a", 0.8284, 0, 0.9875], ["O", "2a", 0.9554, 0, 0.6656]], "relaxed_in": "r²SCAN", "starting_structure": "a calculated one from the Alexandria database", "slab": {"atoms": 48, "thickness_A": 10.2, "surface_cell": {"a": 7.89, "b": 8.03, "gamma": 104.8}}}, "ground_state": {"method": "r²SCAN", "program": "dft", "energy_above_hull_meV_per_atom": 92, "magnetic_order": "antiferromagnetic"}, "notes_on_the_results": {"notes": ["Relaxed in a learned potential, the crystal itself gains a little by distorting, which may have lowered this surface energy by up to 0.05 J/m².", "In r²SCAN+U (U = 1 eV on V) the crystal is a metal. Here it's relaxed and cut without the U, which our slabs keep only for closed shells, or for magnets with a clear gap. The slab's d or f electrons may still have settled in other orbitals than the crystal's, which isn't checked directly."]}, "run_times": {"this_property": ["The learned potential PET-OMat, first guess at the structure, which DFT may not use (24 atoms): 13 s on 4 vCPUs (AMD EPYC).", "The learned potential PET-OMat, screening and relaxations of candidate slabs, 6 runs: from 8 s (at most 96 atoms) to 8.4 min (at most 96 atoms, 12 faces) on 16 vCPUs (AMD EPYC), summing to 21 min.", "r²SCAN relaxation in a fixed cell, 2 runs (48 atoms, spin-polarised, cell with vacuum, 8 steps): 4.3 min (30 k-points) and 5.5 min (25 k-points) on 16 vCPUs (AMD EPYC).", "r²SCAN relaxation in a fixed cell, 2 runs (144 atoms, 12 k-points, spin-polarised, cell with vacuum): 12 min (9 steps) and 21 min (12 steps) on 32 vCPUs (AMD EPYC).", "r²SCAN single point, 5 runs (spin-polarised): from 2.5 min (24 atoms, 693 k-points) to 10 min (48 atoms, 49 k-points, cell with vacuum) on 16 vCPUs (AMD EPYC), summing to 24 min.", "r²SCAN single point, 2 runs (144 atoms, 27 k-points, spin-polarised, cell with vacuum): 16 to 19 min each on 32 vCPUs (AMD EPYC).", "r²SCAN single point with band energies (144 atoms, 27 k-points, bands at 11 k-points, spin-polarised, cell with vacuum): 23 min on 32 vCPUs (Intel Xeon).", "Together these used 64 vCPU-hours.", "These runs were for 4 cuts of its faces together."]}}